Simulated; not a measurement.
{"formula": "Sr3CdBr8", "space_group": "C222", "property": "spin–orbit splittings at the band edges", "method": {"name": "r²SCAN with spin–orbit coupling", "program": "dft", "known_error": "In our tests on 11 semiconductors with no atom heavier than tellurium, r²SCAN's split-off energies were typically 5% under the measured ones (in Carrier and Wei, arXiv:cond-mat/0403409), while its gaps are usually too narrow, and its spin splittings have had only one test against measurement (Sakano et al., arXiv:1205.3005)."}, "notes": ["The bands, and so the gap, were made self-consistent with spin–orbit coupling, with no atom moved.", "The remaining notes are on the crystal's structure and ground state.", "The gap of a halide in r²SCAN+rVV10 is typically 25 to 35% too narrow, by our tests."], "values": {"r²SCAN_gap_without_the_coupling_eV": 4.16, "r²SCAN_gap_with_the_coupling_eV": 4.12, "valence_top_at": "Γ", "conduction_bottom_at": "Γ", "valence_spin_splitting_meV": 0, "valence_spin_splitting_coefficient_α_eV_Å": 0.09, "conduction_spin_splitting_meV": 0, "conduction_spin_splitting_coefficient_α_eV_Å": "under 0.05"}, "structure": {"cell": {"a": 8.42, "b": 12.485, "c": 8.56}, "sites": [["Sr", "2a", 0, 0, 0], ["Sr", "4k", 0.25, 0.25, 0.7455], ["Cd", "2d", 0, 0, 0.5], ["Br", "4g", 0, 0.2426, 0], ["Br", "4h", 0, 0.2222, 0.5], ["Br", "8l", 0.238, 0.0061, 0.7321]], "relaxed_in": "r²SCAN+rVV10", "starting_structure": "a calculated one from the Alexandria database"}, "ground_state": {"method": "r²SCAN+rVV10", "program": "dft", "energy_above_hull_meV_per_atom": 81, "magnetic_order": "none"}, "notes_on_the_results": {"notes": ["Without the coupling, neither edge is a threefold level that lies clear of the other bands, so no split-off energy is given.", "Spins at the valence edge: the band's two branches lie within 1 meV of each other. Near Γ they part by 2αk, with a linear coefficient α of 0.09 eV Å along [1 0 0], 0.06 along [0 0 1], and next to nothing at right angles to both. The spins point towards the point or away from it, in a radial pattern. Their component along any one axis makes up at most 59% of their squared length, with each direction of k weighted by its splitting squared. Rashba's pattern makes up 0% of the spins' squared length, with the same weights.", "Spins at the conduction edge: the band's two branches lie within 1 meV of each other. Near Γ they have no splitting that is linear in k, or one with a coefficient under 0.05 eV Å. The fit gives about 0.009, which is too small to be resolved here."]}, "run_times": {"this_property": ["r²SCAN single point, 2 runs (12 atoms): 14 s (3×3×3 k-mesh) and 29 s (90 k-points) on 4 vCPUs (Intel Xeon).", "r²SCAN single point with band energies, 2 runs (12 atoms, 3×3×3 k-mesh): 19 s (bands at 4 k-points) and 40 s (bands at 32 k-points) on 4 vCPUs (Intel Xeon).", "r²SCAN+SOC single point with band energies (12 atoms, 3×3×3 k-mesh, with a search for the band edges over many further k-points): 27 s on 16 vCPUs (AMD EPYC).", "Together these used 14 vCPU-minutes."]}}